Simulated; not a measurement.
{"formula": "PrAl3Br12", "space_group": "P3_121", "property": "orbital make-up of the electronic states", "method": {"name": "r²SCAN+rVV10, with Löwdin's projections of the states", "program": "our DFT code", "known_error": "In our tests on 61 crystals, our DFT code and VASP agreed within 0.05 eV on a centre and 1 point on a share nine times in ten, but another choice of orbitals often changes a share by 10 to 60% of itself, and typically moves a centre by 0.1 eV, or by 0.3 for an early metal's d and 0.7 for a metal's p."}, "notes": ["Our DFT code projects the states on free atoms' orbitals, made orthogonal by Löwdin's method, and our own script averages over energy, so counts and shares are approximate.", "A shell's centre is the mean energy of the middle 80% of its filled states, over all its element's atoms, and its marks are the means around their 10% and 90% points. Its count includes its share of the bonds, so a formally empty shell has one too.", "Energies are from the valence-band top, and states are counted down to −17 eV. A shell may have gaps between its marks, so its centre is a mean and needn't be a level. Weight in a distant band can pull a mark far out, and the centre too.", "The shares of the highest filled and the lowest empty state are means over any states that are degenerate with them. Those within 0.3 eV can differ, since a flatter band nearby can outweigh that state.", "The rest of the states lies in shells that aren't named, such as most elements' outer s, or in no orbital, as between the atoms. Most metals' empty p shells aren't projected on, so their neighbours' counts and shares take in part of that weight.", "The d shell of Pr is wide enough to take in part of the neighbours' states, so its weight in the filled states can be too high.", "These states are calculated without spin–orbit coupling, which would split Br 4p.", "The remaining notes are on the crystal's structure and ground state.", "Pr is calculated as trivalent, with its 4f electrons held in the core, so their moment and levels are left out. Its PAW file is pslibrary's, regenerated with an added f projector that was set by agreement with VASP.", "The gap in r²SCAN+rVV10 is usually too narrow, but the 4f levels that are left out, above all Pr's and Tb's, can really lie inside a wide gap, and make the real one narrower still."], "values": {"filled_shells": {"Pr 5d": {"electrons_per_atom": 1.7, "centre_eV": null, "lower_mark_eV": null, "upper_mark_eV": -1.3}, "Al 3p": {"electrons_per_atom": 1.5, "centre_eV": null, "lower_mark_eV": null, "upper_mark_eV": -1.6}, "Br 4p": {"electrons_per_atom": 5.3, "centre_eV": -1.72, "lower_mark_eV": -3.7, "upper_mark_eV": -0.2}}, "shares_within_0.3_eV_of_the_valence_band_top_percent": {"Br 4p": 98, "Al 3p": 1, "the rest": 1}, "shares_within_0.3_eV_of_the_conduction_band_bottom_percent": {"Pr 5d": 86, "Br 4p": 10, "Al 3p": 1, "the rest": 3}, "shares_of_the_highest_filled_state_percent": {"Br 4p": 99, "the rest": 1}, "shares_of_the_lowest_empty_state_percent": {"Pr 5d": 87, "Br 4p": 9, "Al 3p": 1, "the rest": 3}}, "structure": {"cell": {"a": 10.29, "c": 18.38}, "sites": [["Pr", "3a", 0.2744, 0, "1/3"], ["Al", "3b", 0.8938, 0, "5/6"], ["Al", "6c", 0.3114, 0.6807, 0.6086], ["Br", "6c", 0.0309, 0.7829, 0.0637], ["Br", "6c", 0.0755, 0.8744, 0.4709], ["Br", "6c", 0.0793, 0.5065, 0.5526], ["Br", "6c", 0.116, 0.417, 0.9798], ["Br", "6c", 0.2131, 0.4968, 0.2027], ["Br", "6c", 0.2372, 0.6998, 0.3777]], "relaxed_in": "r²SCAN+rVV10", "starting_structure": "a calculated one from the Materials Project"}, "ground_state": {"method": "r²SCAN+rVV10", "program": "our DFT code", "energy_above_hull_meV_per_atom": 12, "magnetic_order_without_4f_moments": "none"}, "notes_on_the_results": {"notes": ["Part of Pr 5d lies far down, among the s bands, which pull its lower mark down to −11.9 eV, and can pull its centre too, which comes out at −3.15 eV, so neither is given as a value.", "Part of Al 3p lies far down, among the s bands, which pull its lower mark down to −14.4 eV, and can pull its centre too, which comes out at −6.50 eV, so neither is given as a value."]}, "run_times": {"this_property": ["Our DFT code, r²SCAN+rVV10 single point with density of states (48 atoms, 3×3×3 k-mesh, 147-point k-mesh for the density of states): 4.0 min on 16 vCPUs (AMD EPYC)."]}}